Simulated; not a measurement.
{"subject": "GaAlAs₂ with Zn on 3.12% of the Al sites (3.4×10²⁰ cm⁻³)", "series": ["Dopants on 3.12% of the Al sites of GaAlAs₂ (3.4×10²⁰ cm⁻³)", "Zn on Al in GaAlAs₂"], "host": {"name": "GaAlAs₂", "space_group": "P-4m2", "conventional_vectors_ang": {"a": [0.0, -4.014, 0.0], "b": [4.014, 0.0, 0.0], "c": [0.0, 0.0, 5.669]}, "about": "Its lattice was relaxed beforehand in our DFT code, with r²SCAN. It's an ordered model of an alloy whose real crystals are usually disordered.", "conduction_edge_at": "R", "valence_edge_at": "Γ"}, "cell": {"about": "One neutral dopant in a periodic cell with the undoped lattice, so the dopants form an ordered array, all of them substitutional, with no pairs, clusters or compensating defects. It doesn't show whether so much can be dissolved, or how much of it would be active in a real sample. In particular, one neutral dopant can't form a negative DX centre by taking another's electron.", "formula": "Ga32Al31As64Zn", "nearest_dopants_apart_ang": 16.0, "vectors_ang": [[8.028, 8.028, 11.338], [8.028, -8.028, -11.338], [-8.028, 8.028, -11.338]]}, "structure": {"method": "r²SCAN in VASP 6.6.1 (our patched build), on a k-mesh of 3×3×3, through Γ, with our own optimiser. PBEsol first relaxed 6 starts with no symmetry in a cell of 64 atoms: the dopant on its site, with its neighbours moved out or in, with a bond broken in either of two ways, and shaken. r²SCAN then relaxed the lowest few there, each with the symmetry that it nearly had, and the best once more with no symmetry and a bond stretched. The lowest, and up to three others that might be lower at this concentration, were then relaxed in this cell. A form with less symmetry is taken only if it's lower by about 0.03 eV. In r²SCAN, a dopant whose valence differs from the replaced atom's began with a moment, and unless one is given lost it, or was lower without it. A hybrid's own relaxation, which wasn't run, might trap a carrier that this leaves free.", "site": "Al site, beside 4 As", "point_group": "-42m", "keeps_the_site's_symmetry": true, "dopant's_move_ang": 0.0, "bonds_ang": ["As 2.439", "As 2.439", "As 2.439", "As 2.439"], "the_replaced_atom's_bonds_ang": ["As 2.454", "As 2.454", "As 2.454", "As 2.454"], "atoms_near_the_dopant_ang": ["Zn 0.000 0.000 0.000", "As -1.996 0.000 -1.402", "As 0.000 -1.996 1.402", "As 0.000 1.996 1.402", "As 1.996 0.000 -1.402", "Ga -2.012 -1.980 -2.822", "Ga -1.980 -2.012 2.822", "Ga -2.012 1.980 -2.822", "Ga 1.980 -2.012 2.822", "Ga 2.012 -1.980 -2.822", "Ga -1.980 2.012 2.822", "Ga 1.980 2.012 2.822", "Ga 2.012 1.980 -2.822", "Al 0.000 3.998 0.018", "Al 3.998 0.000 -0.018", "Al 0.000 -3.998 0.018", "Al -3.998 0.000 -0.018"]}, "lattice_strain": {"method": "r²SCAN in VASP 6.6.1 (our patched build): the doped cell's stress, less the undoped cell's and corrected for the plane waves' cutoff and the forces left on its atoms, over the host's stiffness. This is the strain that would free the cell, to first order, averaged over the dopant's orientations. It includes the free carriers' own effect. The bands below are at the undoped lattice, and the gap's further change is the undoped host's under this strain, in r²SCAN.", "known_error": "Against measured lattices, for 17 dopants in Si, Ge, diamond, GaAs, GaSb and two oxides, the median error in the strain over the dopants' density was 0.25 Å³, or 9%, with every sign right, which passed our check. In those oxides, Nb's in SrTiO₃ was 1% too large, and Sn's in In₂O₃ 37% too small. It has no layered host.", "mean_linear_strain_percent": -0.011, "by_axis_percent": {"across c": -0.023, "along c": 0.013}, "linear_strain_over_the_dopants'_density_ang3": -0.32, "gap's_further_change_eV": 0.0}, "bands": {"method": "Each method is a self-consistent run in VASP 6.6.1 (our patched build) on the structure above, with a Gaussian smearing of 0.08 eV and no spin–orbit coupling. Our own script unfolds its orbitals by projecting them on the host's Bloch states. A doped cell's band edge is where most of the weight of the host's edge state has gone, so the dopant's own states may lie in the gap beyond it. Where the dopant splits degenerate states, an edge or valley is the mean of those that fold onto one k-point of the cell. Changes are from the same cell with no dopant, and an edge's own shift is against the mean potential at the cores of the host's atoms beyond the dopant's neighbours. A share on an atom is that of the weight within all the atoms' spheres. Carriers count as free where over half of their orbital (or 35%, if that gives a whole number of them) lies on the host's few states nearest the edge, or nearly all on its nearest dozen, and the edge itself holds some. Two filled orbitals that share one such state evenly count as one. The plane waves reach 430 eV, with the PAW files Al_GW, As_GW, Ga_d_GW and Zn_GW. The undoped host's Fermi surface for that many carriers comes from fine k-meshes of its primitive cell, in the same method, at 0 K, and gives the rigid bands' values. The unfolded band's shift and slope at 4 pairs of k-points then give the values with the dopant, and those with the same carriers in a uniform background in its place. Those points lie away from the array's Bragg planes, on HSE06's surface for the nearest of 0.5, 1, 2 or 3 carriers in the cell. An ordered array also slows an orbital just by mixing in the host's states that it folds nearby, as a random alloy wouldn't. So the slope is divided by that which the same mixture of up to 14 of the nearest would have in the rigid bands. The Fermi level and the edges keep the array's repulsion between those states, except among nearly level ones, whose mean is taken. The optical mass is ne²/ε₀ωp², with ωp unscreened, so a measured plasma edge lies lower by about √ε∞. It has no enhancement by phonons. None of these functionals has the carriers' dynamical screening, which narrows a real doped crystal's gap, and only the hybrid has part of their exchange. The absorption edge is the lowest vertical transition that the carriers don't block, whether or not it's allowed, with no excitons or band tails. The band that holds no carriers is taken to shift as its edge does. The array folds host states near the valence edge onto each other, and the dopant's self-consistent potential mixes them. The scattering potential is the root-mean-square matrix element between those that first become nearly level, about 0.17 eV from the edge and 0.48 Å⁻¹ apart, times the cell's volume. Where a second band is nearly level at the same wavevector, the mean includes the element with it too, which may be zero by symmetry. In the Born approximation the rate of scattering between them goes as its square. It isn't a mobility, and says nothing of scattering between other states. It's left out where the dopant mixes them strongly with further levels.", "known_error": "The masses missed our check against measured plasma energies: for 10 pairs of host and dopant, HSE06's median error was 32%, and the meta-GGAs' 19 to 34%. In HSE06, Mo in In₂O₃ got no mass, and counts as a miss. P in Ge was within 1%, Sn in In₂O₃ about 10% too light, C in GaAs 45% too heavy, and Nb in SrTiO₃ 65% too light. Two labs' masses for Al in ZnO themselves differ by a factor of 1.8. The rise of the absorption edge, or of the Fermi level over the valence edge, missed our check: for 10 donors in oxides and GaN, HSE06's was always above the measured one, by a median of 0.24 eV, or 82%, and the meta-GGAs' by 0.23 to 0.29 eV. It had the right order in 39 of the 41 pairs of one lab's samples that differ by over 0.05 eV. The gap's narrowing by carriers missed our check: for Si in β-Ga₂O₃ and Zn in GaAs, HSE06 gave only about 12% of that inferred from measurements, and the meta-GGAs about 5%. In our tests on F in ZnO and Al in Si, a cutoff of 620 eV with finer grids moved the meta-GGAs' change of gap, Fermi level and mass by at most 1%. For Al in 54 atoms of Si, a finer k-mesh moved HSE06's by 3%, 1% and under 1%. The array's shape matters. For 147 dopants in two shapes of cell, scaled to one concentration, r²SCAN's change of gap differed by a median of 0.012 eV (28% of it), and for one in ten by over 0.04 eV, or more than its own size. Between two shapes of cell, for 120 donors and acceptors in r²SCAN, the dopant's effect on the Fermi level differed by a median of 0.006 eV (2% of its depth), and for one in ten by over 0.04 eV (9%). Its effect on the mass differed by under 4% of the mass for nine in ten.", "r²SCAN, a meta-GGA": {"k_mesh": "3×3×3, through Γ", "spin": "It was run without spin.", "outcome": "Each dopant gives 1 free hole to the host's valence band, or 3.4×10²⁰ cm⁻³.", "undoped_gap_eV": 1.448, "gap_change_eV": -0.044, "conduction_edge": {"shift_eV": 0.022, "weight_kept_percent": 99, "on_the_dopant_percent": 0.1}, "valence_edge": {"shift_eV": 0.066, "weight_kept_percent": 93, "on_the_dopant_percent": 1.9}, "next_valleys": [{"band": "conduction", "at": "Γ", "from_the_edge_when_undoped_eV": 0.074, "change_eV": -0.003}, {"band": "conduction", "at": "0.94 of the way from Γ to M", "from_the_edge_when_undoped_eV": 0.304, "change_eV": 0.009}], "free_holes": {"with_the_dopant": {"fermi_level_below_the_valence_edge_eV": 0.118, "fermi_level_below_the_conduction_edge_eV": 1.522, "optical_mass_in_electron_masses": 0.478, "unscreened_plasma_energy_eV": 0.994}, "undoped_in_a_uniform_background": {"gap_change_eV": 0.007, "fermi_level_below_the_valence_edge_eV": 0.121, "absorption_edge's_rise_eV": 0.165, "optical_mass_in_electron_masses": 0.461, "unscreened_plasma_energy_eV": 1.01}, "undoped_with_rigid_bands": {"fermi_level_below_the_valence_edge_eV": 0.122, "absorption_edge's_rise_eV": 0.161, "optical_mass_in_electron_masses": 0.46, "optical_mass_by_axis": {"across c": 0.461, "along c": 0.458}, "unscreened_plasma_energy_eV": 1.01, "states_at_the_fermi_level_per_eV_cm3": 4.7e+21}, "rigid_bands'_change_with_spin_orbit_coupling": {"fermi_level's_depth_eV": 0.074, "optical_mass_percent": 24}}, "band_at_the_fermi_surface": {"slope_over_the_undoped_band's": 0.96, "at_each_pair_of_k_points": [0.96, 0.96, 0.96, 0.96], "with_only_the_seven_nearest_put_down_to_the_array": 0.96, "with_the_array's_own_slowing": 0.91, "weight_kept_percent": 90, "on_the_dopant_percent": 2.2, "mostly_in_its_shell": "p", "on_the_replaced_atom_when_undoped_percent": 0.2}, "scattering_potential_for_holes_eV_ang3": 52.0, "notes": ["It's given no absorption edge with the dopant, since the conduction band wasn't followed at that transition's k-point."]}, "TASK, a meta-GGA made for band gaps": {"k_mesh": "3×3×3, through Γ", "spin": "It was run without spin.", "outcome": "Each dopant gives 1 free hole to the host's valence band, or 3.4×10²⁰ cm⁻³.", "undoped_gap_eV": 1.992, "gap_change_eV": -0.048, "conduction_edge": {"shift_eV": 0.031, "weight_kept_percent": 99, "on_the_dopant_percent": 0.1}, "valence_edge": {"shift_eV": 0.08, "weight_kept_percent": 93, "on_the_dopant_percent": 2.1}, "next_valleys": [{"band": "conduction", "at": "Γ", "from_the_edge_when_undoped_eV": 0.161, "change_eV": -0.003}, {"band": "conduction", "at": "0.94 of the way from Γ to M", "from_the_edge_when_undoped_eV": 0.354, "change_eV": 0.006}], "free_holes": {"with_the_dopant": {"fermi_level_below_the_valence_edge_eV": 0.121, "fermi_level_below_the_conduction_edge_eV": 2.065, "optical_mass_in_electron_masses": 0.478, "unscreened_plasma_energy_eV": 0.993}, "undoped_in_a_uniform_background": {"gap_change_eV": 0.007, "fermi_level_below_the_valence_edge_eV": 0.126, "optical_mass_in_electron_masses": 0.458, "unscreened_plasma_energy_eV": 1.02}, "undoped_with_rigid_bands": {"fermi_level_below_the_valence_edge_eV": 0.126, "optical_mass_in_electron_masses": 0.457, "optical_mass_by_axis": {"across c": 0.459, "along c": 0.453}, "unscreened_plasma_energy_eV": 1.02, "states_at_the_fermi_level_per_eV_cm3": 4.5e+21}}, "band_at_the_fermi_surface": {"slope_over_the_undoped_band's": 0.96, "at_each_pair_of_k_points": [0.95, 0.96, 0.96, 0.96], "with_only_the_seven_nearest_put_down_to_the_array": 0.95, "with_the_array's_own_slowing": 0.9, "weight_kept_percent": 88, "on_the_dopant_percent": 2.5, "mostly_in_its_shell": "p", "on_the_replaced_atom_when_undoped_percent": 0.2}, "scattering_potential_for_holes_eV_ang3": 53.0}, "LAK, a meta-GGA made for gaps and bonding": {"k_mesh": "3×3×3, through Γ", "spin": "It was run without spin.", "outcome": "Each dopant gives 1 free hole to the host's valence band, or 3.4×10²⁰ cm⁻³.", "undoped_gap_eV": 1.812, "gap_change_eV": -0.051, "conduction_edge": {"shift_eV": 0.022, "weight_kept_percent": 99, "on_the_dopant_percent": 0.1}, "valence_edge": {"shift_eV": 0.073, "weight_kept_percent": 92, "on_the_dopant_percent": 2.3}, "next_valleys": [{"band": "conduction", "at": "Γ", "from_the_edge_when_undoped_eV": 0.144, "change_eV": -0.003}, {"band": "conduction", "at": "0.94 of the way from Γ to M", "from_the_edge_when_undoped_eV": 0.248, "change_eV": 0.009}], "free_holes": {"with_the_dopant": {"fermi_level_below_the_valence_edge_eV": 0.116, "fermi_level_below_the_conduction_edge_eV": 1.876, "optical_mass_in_electron_masses": 0.5, "unscreened_plasma_energy_eV": 0.972}, "undoped_in_a_uniform_background": {"gap_change_eV": 0.004, "fermi_level_below_the_valence_edge_eV": 0.12, "absorption_edge's_rise_eV": 0.139, "optical_mass_in_electron_masses": 0.477, "unscreened_plasma_energy_eV": 0.995}, "undoped_with_rigid_bands": {"fermi_level_below_the_valence_edge_eV": 0.12, "absorption_edge's_rise_eV": 0.136, "optical_mass_in_electron_masses": 0.476, "optical_mass_by_axis": {"across c": 0.476, "along c": 0.475}, "unscreened_plasma_energy_eV": 0.996, "states_at_the_fermi_level_per_eV_cm3": 4.6e+21}}, "band_at_the_fermi_surface": {"slope_over_the_undoped_band's": 0.95, "at_each_pair_of_k_points": [0.95, 0.95, 0.95, 0.95], "with_only_the_seven_nearest_put_down_to_the_array": 0.95, "with_the_array's_own_slowing": 0.89, "weight_kept_percent": 88, "on_the_dopant_percent": 2.7, "mostly_in_its_shell": "p", "on_the_replaced_atom_when_undoped_percent": 0.3}, "scattering_potential_for_holes_eV_ang3": 51.0, "notes": ["It's given no absorption edge with the dopant, since the conduction band wasn't followed at that transition's k-point."]}, "no_result": {"HSE06": "It wasn't run in this cell."}, "agreement": "The methods agree on the number of free carriers. At the undoped lattice the gap narrows in r²SCAN, TASK and LAK. Against the rigid bands', the optical mass changes by no more than 8% in r²SCAN, TASK and LAK."}, "run_times": ["PBEsol relaxation of a doped cell in VASP, 6 runs (64 atoms): 194 to 354 s each on 8 vCPUs (AMD EPYC, Intel Xeon).", "r²SCAN relaxation of a doped cell in VASP, 3 runs (64 to 128 atoms): 1,231 to 6,743 s each on 32 vCPUs (AMD EPYC, Intel Xeon).", "r²SCAN bands of the doped cell in VASP (128 atoms): 3,891 s on 32 vCPUs (Intel Xeon).", "r²SCAN bands of the undoped cell in VASP (128 atoms): 3,689 s on 32 vCPUs (AMD EPYC).", "r²SCAN bands of the undoped cell with carriers in a uniform background in VASP (128 atoms): 3,928 s on 32 vCPUs (AMD EPYC).", "TASK bands of the doped cell in VASP (128 atoms): 4,068 s on 32 vCPUs (AMD EPYC).", "TASK bands of the undoped cell in VASP (128 atoms): 3,321 s on 32 vCPUs (AMD EPYC).", "TASK bands of the undoped cell with carriers in a uniform background in VASP (128 atoms): 4,847 s on 32 vCPUs (AMD EPYC).", "LAK bands of the doped cell in VASP (128 atoms): 2,335 s on 32 vCPUs (Intel Xeon).", "LAK bands of the undoped cell in VASP (128 atoms): 3,050 s on 32 vCPUs (Intel Xeon).", "LAK bands of the undoped cell with carriers in a uniform background in VASP (128 atoms): 3,366 s on 32 vCPUs (AMD EPYC).", "r²SCAN stress of the doped cell in VASP (128 atoms): 3,382 s on 32 vCPUs (AMD EPYC).", "r²SCAN stress of the undoped cell in VASP (128 atoms): 5,130 s on 32 vCPUs (AMD EPYC)."]}